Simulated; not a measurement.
{"formula": "InAlP2", "space_group": "I-42d", "property": "point defect", "of": {"defect": "Mg on Al's site"}, "method": {"name": "r²SCAN supercell at one k-point, searched from several starting structures in PBEsol, corrected for its size, and set against HSE06's band edges", "program": "VASP 6.6.1, with our DFT code for the band edges and the permittivity, and pydefect 0.10.1 for the correction", "known_error": "Twenty-four acceptors' levels were 0.26 eV from measured ones on average, and mostly too deep; formation energies were 0.5 eV off for Schottky and Frenkel pairs, nearly all in halides, and a like calculation of neutral oxygen vacancies was 0.8 eV off."}, "notes": ["Charges from +1 to −1 were calculated, in a supercell of 48 atoms whose images lie 10.6 Å apart. There, at one mean-value k-point, away from Γ, VASP relaxed seven defect structures with PBEsol, and then, with r²SCAN, the best at each charge that the defect held. A relaxation stops, often at its first step in the second functional, once it is predicted to gain under 4 meV more in the first or 8 meV in the second, and that gain is counted. One that runs out of steps may have up to 50 meV left. The size correction (after Kumagai and Oba) uses a static permittivity of 10.9 to 11.1 by axis.", "The remaining notes are on the crystal's structure and ground state.", "The gap in r²SCAN is typically 20 to 30% too narrow, by our tests."], "caution": "Some of these results are doubtful; see the notes after them.", "values": {"host_band_gap_eV": 2.36, "stable_charges": [0, -1], "transition_levels": [{"charges": "0/-1", "above_valence_band_eV": 0.15, "below_conduction_band_eV": 2.2, "kind": "probably a shallow acceptor"}], "formation_energy_with_fermi_level_at_valence_band_top_eV": {"+1": 1.86, "0": 1.53, "-1": 1.68}, "formation_energy_with_fermi_level_in_mid_gap_eV": 0.51, "growth_for_these_energies": {"favours_the_defect": "most", "chemical_potentials_from_elements_at_0_K_eV": {"Mg": -1.25, "Al": -1.3}, "in_equilibrium_with": ["solid InP from the Materials Project", "solid Mg₃P₂ from the Materials Project", "solid MgP₄ from the Materials Project"]}, "unpaired_electrons": {"0": 1, "-1": 0}}, "structure": {"cell": {"a": 5.691, "c": 11.327}, "sites": [["In", "4a", 0, 0, 0], ["Al", "4b", 0, 0, 0.5], ["P", "8d", 0.2773, 0.25, 0.125]], "relaxed_in": "r²SCAN", "starting_structure": "a calculated one from the Alexandria database"}, "ground_state": {"method": "r²SCAN", "program": "our DFT code", "energy_above_hull_meV_per_atom": 0, "magnetic_order": "none"}, "notes_on_the_results": {"notes": ["Aligned by the mean electrostatic potential, HSE06's valence-band top lies 0.28 eV below r²SCAN's, and its conduction-band bottom 0.07 eV above r²SCAN's, whose gap is 2.00 eV with the supercell's settings. Unless it is said below, a deep level stays put while those edges move, so its depth changes by that edge's shift.", "No positive state was found to be stable in the gap (though the crossing (+1/0) lies only 0.33 eV inside the valence band). At a charge of 0 the hole has a wide orbital made of the band's own states, so that hole's energy is counted from the valence-band top, and moves with it from r²SCAN to HSE06.", "At a charge of −1, it has 4 P at 2.48 Å, where Al had 4 P at 2.37 Å. At a charge of 0, with one unpaired electron and 36% of the atoms' spin on four P, it has 4 P at 2.47 to 2.51 Å, where Al had 4 P at 2.37 Å.", "At a charge of +1 it or the atoms near it can rearrange, but the best such structure that was found misses being stable by 0.33 eV where it comes nearest: it has 4 P at 2.40 to 2.55 Å, where Al had 4 P at 2.37 Å, and lies 0.5 Å off the site, and 2 P atoms have moved 0.8 to 0.9 Å off their sites.", "The following capture's numbers are only for information, and aren't settled, since a carrier has a wide orbital, which so small a cell confines. At a charge of 0 the defect can capture an electron from the conduction-band bottom, which frees 2.20 eV. The atoms then move, by 0.7 amu^½ Å in mass-weighted distance, and give 0.07 eV to phonons, so the emission peaks at 2.13 eV. Of that relaxation, 0.04 eV is the correction for the cell's size, mostly for the ions' polarisation beyond it. The motion and its forces are only those within the cell. They relax too little within the cell for the phonons' energy to be told from noise, but by a classical estimate the band is 0.15 eV wide at half its height at 300 K. As it came, that energy is 37 meV, for a Huang–Rhys factor of 2.0, which is only for information. The two states' parabolas cross 15.3 eV up, which is the classical barrier to capture without light. Any error in HSE06's gap passes into these energies.", "With the Fermi level less than 0.67 eV below the conduction-band bottom its energy is below zero, so it would form until it had pushed the Fermi level back.", "The level (0/−1) is probably shallow, since nearly all of its depth is the correction for the cell's size. Only the nearest neighbours are listed, so longer bonds may be left out."]}, "run_times": {"this_property": ["Our DFT code, r²SCAN single point (8 atoms, 75 k-points): 5 s on 4 vCPUs (AMD EPYC).", "Our DFT code, HSE06 single point with band energies (8 atoms, 75 k-points, bands at 3 k-points): 38 s on 16 vCPUs (AMD EPYC).", "Our DFT code, r²SCAN single point with band energies (8 atoms, 5×5×5 k-mesh, bands at 4 k-points): 6 s on 4 vCPUs (AMD EPYC).", "Our DFT code, r²SCAN DFPT Γ-point phonons, permittivity and Born charges with their ground state (8 atoms, 75 k-points, 7×7×7 k-mesh for the density and further k-points of its own for the field's response): 26 s on 16 vCPUs (AMD EPYC).", "pydefect, finite-size charge corrections, 9 runs: 2 to 3 s each on 4 vCPUs, summing to 21 s.", "Its runs, timed or not, include those on the perfect crystal, and any on an element, but not those behind its hull of competing phases."]}}